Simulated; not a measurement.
{"formula": "BiAlO3", "space_group": "Pcca", "property": "electronic permittivity and Born charges", "method": {"name": "HSE06 perturbation theory, with the ions held, on the structure from r²SCAN", "program": "dft", "known_error": "In our tests of HSE06 on 19 crystals without moments, the electronic permittivity was typically 2% from the measured one, and at worst 35% too low."}, "notes": ["The indices and the reflectance, at normal incidence, hold well below the gap and above the vibrations, and the polarisability is by Clausius and Mossotti's relation. A single permittivity is a mean over directions, and the single index and the reflectance follow from the mean electronic permittivity. The principal indices are listed lowest first, and the birefringence is their spread.", "Tensors have x along a and y in the plane of a and b, and a Born tensor is that of the atom at its site's listed position, with a row for each direction of the field. An element's sites are numbered in the structure's order.", "The structure's stability wasn't tested in HSE06.", "The values leave out spin–orbit coupling.", "The remaining notes are on the crystal's structure and ground state.", "With spin–orbit coupling a gap in r²SCAN is usually too narrow, so it needn't be nearer the real one than the gap without."], "values": {"electronic_permittivity": 4.2, "refractive_index": 2.05, "principal_refractive_indices": [2.009, 2.026, 2.11], "birefringence": 0.101, "reflectance_below_the_gap": 0.118, "electronic_polarisability_Å3_per_formula_unit": 8.22, "electronic_permittivity_tensor": [[4.45, 0, 0], [0, 4.04, 0], [0, 0, 4.11]], "born_charges_e": [{"site": "Bi", "mean": 4.12, "tensor": [[4.84, -0.27, 0], [-0.11, 3.58, 0], [0, 0, 3.93]]}, {"site": "Al", "mean": 3.01, "tensor": [[2.77, -0.17, 0], [0.05, 3.49, 0], [0, 0, 2.76]]}, {"site": "O1", "mean": -2.38, "tensor": [[-2.38, 0, -0.15], [0, -2.55, 0], [-0.08, 0, -2.2]]}, {"site": "O2", "mean": -2.37, "tensor": [[-2.62, -0.46, -0.7], [-0.43, -2.26, 0.75], [-0.2, 0.62, -2.24]]}]}, "structure": {"cell": {"a": 5.335, "b": 5.052, "c": 9.905}, "sites": [["Bi", "4d", 0.25, 0, 0.1094], ["Al", "4e", 0.25, 0.5, 0.3536], ["O", "4c", 0, 0.3842, 0.25], ["O", "8f", 0.1091, 0.2356, 0.9443]], "relaxed_in": "r²SCAN", "starting_structure": "a guess, made by putting other elements into another crystal's structure, and relaxing or resizing it with learned potentials"}, "ground_state": {"method": "r²SCAN", "program": "dft", "energy_above_hull_meV_per_atom": 46, "magnetic_order": "none"}, "notes_on_the_results": {"notes": ["The remaining notes are on the crystal's structure and ground state.", "Without spin–orbit coupling, a wide gap in r²SCAN of an oxide of Bi is typically within about 10% of the measured edge of absorption."]}, "run_times": {"this_property": ["HSE06 single point (20 atoms, 18 k-points): 13 s on 16 vCPUs (AMD EPYC).", "HSE06 DFPT permittivity and Born charges with their ground state (20 atoms, 18 k-points, further k-points of its own for the field's response): 82 s on 16 vCPUs (AMD EPYC).", "Together these used 25 vCPU-minutes."]}}